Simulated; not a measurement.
{"formula": "Ca3PtAl3Sn2", "space_group": "P-62m", "property": "Mössbauer parameters", "of": {"nucleus": "119Sn"}, "method": {"name": "r²SCAN", "program": "dft", "known_error": "In our tests its isomer shifts missed 27 measured ones by 0.12 mm/s on average, and its splittings were typically a quarter off, and too large for tin(II)."}, "notes": ["The parameters are for atoms at rest. Velocities are for the γ ray of 23.87 keV. The splitting has the sign of eQVzz, for the excited level's tabulated quadrupole moment Q of −132 mb (Stone, IAEA, INDC(NDS)-0833, 2021).", "The isomer shift is against CaSnO₃ or SnO₂, from the density at the nucleus by a straight line that is fitted to the measured shifts of 27 sites. How well it ranks similar crystals hasn't been tested.", "Spin–orbit coupling is left out, which can move the gradients at and beside Pt and Sn. In our tests it moved some heavy elements' by next to nothing, and Bi's in Bi₂Se₃ by over half."], "structure": {"cell": {"a": 7.258, "c": 4.439}, "sites": [["Ca", "3f", 0.4104, 0, 0], ["Pt", "1a", 0, 0, 0], ["Al", "3g", 0.7805, 0, 0.5], ["Sn", "2d", "1/3", "2/3", 0.5]], "relaxed_in": "r²SCAN", "starting_structure": "a calculated one from the Alexandria database"}, "values": {"sites": {"Sn": {"isomer_shift_mm_per_s": 1.91, "quadrupole_splitting_mm_per_s": 1.89, "Vzz_1e21_V_per_m2": -22.8, "asymmetry": 0, "Vzz_axis": "along c"}}}, "ground_state": {"method": "r²SCAN", "program": "dft", "energy_above_hull_meV_per_atom": 82, "magnetic_order": "none"}, "notes_on_the_results": {"notes": ["By Löwdin's projections, Sn's valence shell holds 1.31 s and 3.17 p electrons, of which the p orbital along the axis of Vzz holds 1.27 electrons, and the two across it 0.95 each on average. These counts move charge from anions to cations, so they compare only between sites with like neighbours, and to about 0.03 electron. In our tests such counts followed large changes of a gradient, but not always those of about 10%. In a few test crystals an s electron was worth about +3.6 mm/s of shift, and a p electron −0.4."]}, "run_times": {"this_property": ["r²SCAN single point with electric field gradients (9 atoms, 2,736 k-points): 18 s on 16 vCPUs (AMD EPYC).", "r²SCAN single point with electric field gradients (9 atoms, 1,134 k-points): 30 s on 4 vCPUs (AMD EPYC).", "r²SCAN single point (9 atoms, 539 k-points): 17 s on 4 vCPUs (AMD EPYC).", "Together these used 7.9 vCPU-minutes."]}}